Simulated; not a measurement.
{"formula": "Mn2P2S7", "space_group": "C2", "property": "orbital make-up of the electronic states", "method": {"name": "r²SCAN, with Löwdin's projections of the states", "program": "our DFT code", "known_error": "In our tests on 61 crystals, our DFT code and VASP agreed within 0.05 eV on a centre and 1 point on a share nine times in ten, but another choice of orbitals often changes a share by 10 to 60% of itself, and typically moves a centre by 0.1 eV, or by 0.3 for an early metal's d and 0.7 for a metal's p."}, "notes": ["Our DFT code projects the states on free atoms' orbitals, made orthogonal by Löwdin's method, and our own script averages over energy, so counts and shares are approximate.", "A shell's centre is the mean energy of the middle 80% of its filled states, over all its element's atoms, and its marks are the means around their 10% and 90% points. Its count includes its share of the bonds, so a formally empty shell has one too.", "Energies are from the valence-band top, and states are counted down to −12 eV, or −17 for P 3p and S 3p. A shell may have gaps between its marks, so its centre is a mean and needn't be a level. Weight in a distant band can pull a mark far out, and the centre too.", "The shares of the highest filled and the lowest empty state are means over any states that are degenerate with them. Those within 0.3 eV can differ, since a flatter band nearby can outweigh that state.", "The rest of the states lies in shells that aren't named, such as most elements' outer s, or in no orbital, as between the atoms. Most metals' empty p shells aren't projected on, so their neighbours' counts and shares take in part of that weight.", "The remaining notes are on the crystal's structure and ground state.", "r²SCAN can choose the wrong magnetic order, or give one to a crystal that really has none."], "caution": "The crystal's structure or ground state is in some doubt; see the notes after the results.", "values": {"filled_shells": {"Mn 3d": {"electrons_per_atom": 5.3, "centre_eV": -2.56, "lower_mark_eV": -4.0, "upper_mark_eV": -0.8}, "P 3p": {"electrons_per_atom": 2.8, "centre_eV": null, "lower_mark_eV": null, "upper_mark_eV": -3.8}, "S 3p": {"electrons_per_atom": 4.6, "centre_eV": -2.77, "lower_mark_eV": -6.3, "upper_mark_eV": -0.6}}, "shares_within_0.3_eV_of_the_valence_band_top_percent": {"S 3p": 75, "Mn 3d": 20, "P 3p": 1, "the rest": 4}, "shares_within_0.3_eV_of_the_conduction_band_bottom_percent": {"Mn 3d": 49, "S 3p": 23, "P 3p": 5, "the rest": 24}, "shares_of_the_highest_filled_state_percent": {"S 3p": 75, "Mn 3d": 21, "P 3p": 1, "the rest": 3}, "shares_of_the_lowest_empty_state_percent": {"Mn 3d": 45, "S 3p": 25, "P 3p": 5, "the rest": 26}}, "structure": {"cell": {"a": 10.71, "b": 5.809, "c": 8.414, "beta": 106.9}, "sites": [["Mn", "4c", 0.1974, 0, 0.6495], ["P", "4c", 0.0842, 0.97, 0.2063], ["S", "2a", 0, 0.1929, 0], ["S", "4c", 0.0414, 0.7604, 0.7294], ["S", "4c", 0.1407, 0.2232, 0.3898], ["S", "4c", 0.2306, 0.8027, 0.1524]], "relaxed_in": "r²SCAN", "starting_structure": "a calculated one from the Open Quantum Materials Database"}, "ground_state": {"method": "r²SCAN", "program": "our DFT code", "energy_above_hull_meV_per_atom": 54, "magnetic_order": "antiferromagnetic"}, "notes_on_the_results": {"notes": ["Part of P 3p lies far down, among the s bands, which pull its lower mark down to −13.4 eV, and can pull its centre too, which comes out at −7.85 eV, so neither is given as a value.", "The remaining notes are on the crystal's structure and ground state.", "Without a U, the gap in r²SCAN of a compound with moments on an open d shell can be several times too narrow."]}, "run_times": {"this_property": ["Our DFT code, r²SCAN single point with density of states (22 atoms, 75 k-points, 600-point k-mesh for the density of states, spin-polarised): 4.5 min on 16 vCPUs (AMD EPYC)."]}}